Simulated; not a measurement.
{"formula": "AlPoBr", "space_group": "P2_1/c", "property": "phonon spectrum", "method": {"name": "harmonic phonons by finite displacements in r²SCAN+rVV10", "program": "The DFT code for the forces and phonopy 4.13 for the interpolation, with our own scripts for the force constants and sums", "known_error": "In our tests of r²SCAN on insulators without moments, the highest optical frequency at Γ, without any longitudinal shift, was typically 1.3% from the measured one (91 crystals) and the entropy at 298 K 1.2% (62), with nine in ten within about 6 and 4%, but one soft polar mode was 30% too low."}, "notes": ["The force constants are from frozen waves at 8 distinct wavevectors, on a superlattice that is at least 14 Å across.", "The LO–TO splitting is from Born charges and ε∞ found by perturbation theory with r²SCAN.", "The optical frequencies at Γ are without the shift of the longitudinal modes.", "The sums over the modes are given whether or not the crystal survives to each temperature, and leave out anharmonicity and thermal expansion.", "An instability between the calculated wavevectors could be missed, as could a weak one to a uniform strain.", "The Debye temperature is that of a Debye spectrum with the same mean frequency, and can lie far from the usual one, which rests on the sound waves.", "The dispersion's lines are in the reciprocal axes of the conventional cell, and run from Γ up to the wave that doubles the primitive cell. A point with * is interpolated, which is least sure for the lowest branches, and can make a real mode imaginary. At ζ = 0 the longitudinal modes have their shift for that direction.", "Wavevectors q are in the reciprocal axes of the conventional cell.", "The vibrations are calculated without spin–orbit coupling, which can shift them with such heavy atoms.", "The remaining notes are on the crystal's structure and ground state.", "Rough estimates, from structures that learned potentials relaxed, put some other structures of this formula higher, and DFT didn't calculate them.", "Nearly all the compounds of Po from which the hull is built are copies of like elements' compounds, so a missing competing phase is likelier than usual.", "Without spin–orbit coupling, the gap in r²SCAN+rVV10 of a compound of Pb, Bi or Po can be far wider than the real one, as it is in PbTe and Bi₂Te₃.", "With spin–orbit coupling a gap in r²SCAN+rVV10 is usually too narrow, so it needn't be nearer the real one than the gap without."], "structure": {"cell": {"a": 7.622, "b": 7.354, "c": 8.114, "beta": 117.25}, "sites": [["Al", "4e", 0.0502, 0.1973, 0.4092], ["Po", "4e", 0.1928, 0.6492, 0.9258], ["Br", "4e", 0.328, 0.1337, 0.0868]], "relaxed_in": "r²SCAN+rVV10", "starting_structure": "a guess, made by putting other elements into another crystal's structure, with its cell estimated from like compounds, by learned potentials and a fit to DFT's volumes"}, "values": {"has_imaginary_modes": false, "highest_frequency_cm-1": 410, "optical_frequencies_at_gamma_cm-1": [32, 34, 41, 42, 44, 48, 51, 57, 65, 66, 68, 74, 79, 82, 84, 84, 89, 116, 123, 132, 134, 229, 236, 242, 271, 277, 297, 310, 327, 372, 382, 388, 395], "highest_longitudinal_frequency_at_gamma_cm-1": 410, "frequencies_at_zone_boundary_cm-1": {"q = (1/2, 0, 0)": [11, 23, 33, 34, 41, 46, 48, 50, 52, 54, 60, 64, 65, 65, 70, 76, 82, 83, 83, 91, 116, 120, 132, 133, 229, 236, 241, 270, 276, 297, 307, 324, 372, 380, 394, 404], "q = (1/2, 0, 1/2)": [23, 23, 29, 29, 41, 41, 49, 49, 51, 51, 62, 62, 68, 68, 75, 75, 76, 76, 92, 92, 117, 117, 133, 133, 232, 232, 273, 273, 287, 287, 318, 318, 384, 384, 385, 385], "q = (0, 1/2, 0)": [25, 25, 32, 32, 42, 42, 44, 44, 55, 55, 59, 59, 70, 70, 73, 73, 76, 76, 85, 85, 125, 125, 129, 129, 230, 230, 254, 254, 308, 308, 317, 317, 382, 382, 396, 396], "q = (0, 0, 1/2)": [26, 26, 27, 27, 41, 41, 50, 50, 56, 56, 63, 63, 70, 70, 75, 75, 76, 76, 89, 89, 117, 117, 132, 132, 233, 233, 270, 270, 286, 286, 317, 317, 382, 382, 388, 388], "q = (1/2, 1/2, 1/2)": [30, 30, 38, 38, 43, 43, 44, 44, 54, 54, 67, 67, 70, 70, 74, 74, 76, 76, 83, 83, 125, 125, 125, 125, 233, 233, 254, 254, 312, 312, 312, 312, 380, 380, 397, 397], "q = (0, 1/2, 1/2)": [31, 31, 39, 39, 42, 42, 48, 48, 57, 57, 68, 68, 70, 70, 73, 73, 77, 77, 82, 82, 125, 125, 125, 125, 233, 233, 253, 253, 309, 309, 311, 311, 385, 385, 392, 392], "q = (1/2, 1/2, 0)": [32, 32, 41, 41, 47, 47, 50, 50, 55, 55, 57, 57, 70, 70, 71, 71, 79, 79, 82, 82, 124, 124, 128, 128, 230, 230, 254, 254, 300, 300, 316, 316, 376, 376, 406, 406]}, "dispersion_cm-1": {"(ζ, 0, 0)": {"ζ = 0": [0, 0, 0, 32, 34, 41, 42, 44, 48, 51, 57, 65, 66, 68, 74, 81, 82, 84, 84, 89, 116, 123, 133, 134, 229, 236, 242, 271, 277, 297, 310, 327, 372, 382, 388, 409], "ζ = 1/4*": [7, 14, 19, 36, 39, 42, 45, 49, 49, 56, 56, 64, 66, 67, 72, 78, 83, 83, 83, 90, 116, 121, 133, 133, 228, 236, 242, 270, 277, 297, 309, 326, 372, 381, 391, 407], "ζ = 1/2": [11, 23, 33, 34, 41, 46, 48, 50, 52, 54, 60, 64, 65, 65, 70, 76, 82, 83, 83, 91, 116, 120, 132, 133, 229, 236, 241, 270, 276, 297, 307, 324, 372, 380, 394, 404]}, "(0, ζ, 0)": {"ζ = 0": [0, 0, 0, 32, 34, 41, 42, 44, 48, 51, 57, 65, 66, 68, 76, 79, 82, 84, 87, 89, 116, 123, 132, 134, 229, 236, 242, 277, 296, 306, 310, 327, 380, 382, 388, 395], "ζ = 1/4*": [12, 18, 32, 35, 36, 41, 42, 43, 51, 52, 58, 62, 66, 71, 75, 75, 78, 83, 84, 87, 119, 125, 131, 132, 229, 233, 245, 267, 305, 306, 310, 325, 381, 382, 392, 396], "ζ = 1/2": [25, 25, 32, 32, 42, 42, 44, 44, 55, 55, 59, 59, 70, 70, 73, 73, 76, 76, 85, 85, 125, 125, 129, 129, 230, 230, 254, 254, 308, 308, 317, 317, 382, 382, 396, 396]}, "(0, 0, ζ)": {"ζ = 0": [0, 0, 0, 32, 34, 41, 42, 44, 49, 51, 57, 66, 68, 68, 74, 79, 82, 84, 84, 89, 116, 123, 133, 134, 229, 236, 271, 273, 277, 297, 310, 327, 372, 382, 388, 401], "ζ = 1/4*": [15, 15, 28, 32, 33, 42, 46, 48, 50, 55, 57, 66, 67, 70, 75, 76, 80, 82, 86, 89, 116, 120, 133, 133, 230, 235, 271, 271, 280, 293, 312, 324, 375, 383, 387, 397], "ζ = 1/2": [26, 26, 27, 27, 41, 41, 50, 50, 56, 56, 63, 63, 70, 70, 75, 75, 76, 76, 89, 89, 117, 117, 132, 132, 233, 233, 270, 270, 286, 286, 317, 317, 382, 382, 388, 388]}}, "density_of_states": {"bin_width_cm-1": 25, "percent_of_modes": [2, 19, 22, 12, 5, 6, 0, 0, 0, 6, 5, 3, 8, 0, 1, 9, 1]}, "mean_frequency_cm-1": 150, "mean_frequency_by_element_cm-1": {"Al": 284, "Po": 76, "Br": 90}, "debye_temperature_of_the_mean_frequency_K": 288, "widest_gap_cm-1": 93, "branch_groups": [{"branches": 20, "range_cm-1": [0, 93], "kinetic_energy_percent": {"Po": 49, "Br": 46}}, {"branches": 4, "range_cm-1": [116, 134], "kinetic_energy_percent": {"Br": 49, "Po": 42}}, {"branches": 8, "range_cm-1": [227, 327], "kinetic_energy_percent": {"Al": 92}}, {"branches": 4, "range_cm-1": [371, 410], "kinetic_energy_percent": {"Al": 82, "Br": 17}}], "zero_point_energy_meV_per_atom": 27.9, "vibrational_free_energy_meV_per_atom": {"50 K": 26, "100 K": 18, "200 K": -11, "298 K": -50, "600 K": -213, "1000 K": -488}, "vibrational_entropy_J_per_K_mol_atoms": {"50 K": 9.9, "100 K": 20.1, "200 K": 33.8, "298 K": 42.8, "600 K": 59.6, "1000 K": 72.2}, "isochoric_heat_capacity_J_per_K_mol_atoms": {"50 K": 12.2, "100 K": 17.2, "200 K": 21.8, "298 K": 23.3, "600 K": 24.5, "1000 K": 24.8}, "isochoric_specific_heat_at_298_K_J_per_g_K": 0.221, "mean_on_site_force_constant_N_per_m": {"Al": 142, "Po": 110, "Br": 69}, "rms_displacement_along_one_axis_at_298_K_Å": {"Al": 0.141, "Po": 0.138, "Br": 0.18}, "rms_displacement_along_one_axis_at_0_K_Å": {"Al": 0.057, "Po": 0.039, "Br": 0.058}, "rms_displacement_by_axis_at_298_K_Å": {"Al": {"a": 0.161, "b": 0.129, "c": 0.129}, "Po": {"a": 0.148, "b": 0.134, "c": 0.126}, "Br": {"a": 0.183, "b": 0.164, "c": 0.202}}}, "ground_state": {"method": "r²SCAN+rVV10", "program": "dft", "energy_above_hull_meV_per_atom": 0, "magnetic_order": "none"}, "notes_on_the_results": {"notes": ["The zone's boundary is listed only where a wave doubles the cell. The softest mode there has 67% of its kinetic energy on Po and 24% on Br, and moves the atoms mostly along b."]}, "run_times": {"this_property": ["r²SCAN+rVV10 single point (12 atoms, 48 k-points): 94 s on 4 vCPUs (Intel Xeon).", "r²SCAN+rVV10 single point, 81 runs: from 56 s (12 atoms, 48 k-points) to 7.3 min (24 atoms, 24 k-points) on 16 vCPUs, summing to 3.6 h.", "r²SCAN DFPT permittivity and Born charges with their ground state (12 atoms, 36 k-points, 360-point k-mesh for the field's response in a reduced basis): 8.6 min on 16 vCPUs (Intel Xeon).", "phonopy, phonon spectrum and thermal properties from given force constants (12 atoms): 3 s on 4 vCPUs (AMD EPYC).", "phonopy, phonon density of states from given force constants (12 atoms): 2 s on 4 vCPUs (AMD EPYC).", "phonopy, phonon dispersion from given force constants (12 atoms): 2 s on 4 vCPUs (AMD EPYC).", "Together these used 60 vCPU-hours."]}}